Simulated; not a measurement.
{"formula": "SrSe", "space_group": "Fm-3m", "property": "relaxed structure and ground state", "method": {"name": "rVV10", "program": "VASP 6.6.1", "in_general": "The crystal is relaxed with density functional theory in VASP, a plane-wave PAW code, using rVV10, a nonlocal van der Waals functional, with spin. DFT starts from a learned potential's guess (PET-MAD or PET-OMat) where that lies near the starting structure, and from the starting structure too where the guess goes far. A few collinear magnetic orders are tried wherever a moment survives, and the relaxation keeps the starting symmetry unless such an order lowers it. All this is at 0 K, for perfectly ordered crystals, without zero-point energy, spin–orbit coupling or a Hubbard U. VASP gives the energies, forces and stresses, and our own optimiser moves the atoms and the cell, with the stress corrected for the finite cutoff."}, "structure": {"cell": {"a": 6.303}, "sites": [["Sr", "4a", 0, 0, 0], ["Se", "4b", 0.5, 0.5, 0.5]], "relaxed_in": "rVV10", "starting_structure": "a measured one from the Crystallography Open Database", "before_relaxation": {"space_group": "Fm-3m", "cell": {"a": 6.23}, "sites": [["Sr", "4a", 0, 0, 0], ["Se", "4b", 0.5, 0.5, 0.5]]}}, "values": {"volume_Å3_per_atom": 31.3, "density_g_per_cm3": 4.42, "formation_energy_eV_per_atom": -2.11, "band_gap_eV": 2.15, "least_direct_gap_eV": 2.68, "magnetic_order": "none"}, "measured": ["Measured at an unlisted temperature: a = 6.230 Å (Wyckoff, Crystal Structures, volume 1, 1963; COD 9008729). The relaxed volume is 3.6% larger."], "notes_on_the_results": {"notes": ["Relaxed SrSe: space group Fm-3m, 2 atoms in the primitive cell, 31.30 Å³ per atom, 4.42 g/cm³", "Neighbours: Sr has 6 Se at 3.15 Å [SrSe₆ octahedron]. Se has 6 Sr at 3.15 Å.", "Formation energy: −2.110 eV per atom, from fcc Sr (space group Fm-3m) and trigonal Se (space group P3_121).", "Magnetism: no moments survive from a start with parallel spins.", "Band gap (rVV10): 2.15 eV, indirect, from Γ to X. The least direct gap is 2.68 eV, at Γ."]}, "run_times": {"this_calculation": ["VASP, rVV10 single point, 2 runs (2 atoms): 15 s (7×7×7 k-mesh) and 16 s (4×4×4 k-mesh, spin-polarised, light settings) on 16 vCPUs (AMD EPYC).", "The learned potential PET-OMat, finite-difference Hessian to precondition DFT's relaxation (2 atoms): 9 s on 4 vCPUs (AMD EPYC).", "VASP, rVV10 relaxation (2 atoms, 4×4×4 k-mesh, 3 steps): 27 s on 16 vCPUs (AMD EPYC).", "VASP, rVV10 single point with band energies (2 atoms, 5×5×5 k-mesh, bands at 66 k-points): 20 s on 16 vCPUs (AMD EPYC).", "Together these used 21 vCPU-minutes."]}}